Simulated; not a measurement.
{"formula": "Y4Ag3In2", "space_group": "C2/m", "property": "relaxed structure and formation energy", "method": {"name": "r²SCAN", "program": "dft", "known_error": "On alloys and other crystals with few anions or none in our tests, it missed measured formation enthalpies by 0.05 eV per atom and volumes by 1.5% on average. Its competing phases and elements may have used any of our builds. Put on one zero, their energies agreed within 0.13 meV per atom in nine of ten, but about one magnetic run in fifty ended in another state."}, "notes": ["A learned potential took the relaxation's first steps, and DFT finished it. No distortion of lower symmetry was looked for, except any that an order of spins or orbitals brings, so the crystal may be unstable against one.", "The hull is built from a list of measured and predicted phases of these elements, in the same method. Most of those were relaxed by a learned potential and then loosely by DFT, which in a few left the potential's cell as it was.", "In our tests the cohesive energies of 22 transition metals missed by 0.4 eV per atom on average, and a compound carries its elements' errors in proportion.", "The states at the Fermi level are averaged over about 0.1 eV.", "A label such as Y1 counts that element's sites, in the structure's order.", "The formation energy is relative to hcp Y (ferromagnetic in r²SCAN, unlike the real metal; the moments lower that metal by about 40 meV per Y atom), fcc Ag and tetragonal In.", "Our list of phases has no other structure of this formula, so none was compared."], "values": {"formation_energy_eV_per_atom": -0.398, "energy_above_hull_meV_per_atom": 70, "cohesive_energy_eV_per_atom": 3.72, "band_gap_eV": 0.0, "states_at_fermi_level_per_eV_per_atom": 0.61, "unenhanced_sommerfeld_coefficient_mJ_per_K2_per_mol_of_atoms": 1.44, "density_g_per_cm3": 6.88, "volume_Å3_per_atom": 24.37, "magnetic_order": "none", "dimensions_of_bonding": 3, "is_polar": false, "nearest_neighbours_Å": {"Ag–Ag": 2.68, "Y–Ag": 2.93, "Ag–In": 3.01}, "neighbours": {"Y1": "6 Ag at 2.93 to 3.42 Å, 4 In (2 at 3.19, 1 at 3.26 and 1 at 3.54 Å) and 3 Y (1 at 3.37 and 2 at 3.59 Å)", "Y2": "4 Ag (1 at 2.99, 2 at 3.09 and 1 at 3.57 Å), 4 In (1 at 3.27, 2 at 3.31 and 1 at 3.68 Å) and 5 Y (2 at 3.57, 2 at 3.59 and 1 at 3.73 Å)", "Ag1": "8 Y (2 at 3.06, 4 at 3.09 and 2 at 3.57 Å)", "Ag2": "1 Ag at 2.68 Å, 6 Y at 2.93 to 3.42 Å and 3 In (2 at 3.01 and 1 at 3.13 Å)", "In": "3 Ag (2 at 3.01 and 1 at 3.13 Å) and 8 Y at 3.19 to 3.68 Å"}, "lowest_mixture_of_other_formulas": [{"formula": "Y2AgIn", "space_group": "Fm-3m", "share_of_atoms": 0.667, "formation_energy_eV_per_atom": -0.495, "structure_is_by_analogy": true}, {"formula": "YAg2", "space_group": "I4/mmm", "share_of_atoms": 0.167, "formation_energy_eV_per_atom": -0.315, "structure_is_from": "the Materials Project"}, {"formula": "YAgIn", "space_group": "P-62m", "share_of_atoms": 0.167, "formation_energy_eV_per_atom": -0.513, "structure_is_by_analogy": true}], "energy_above_that_mixture_meV_per_atom": 70}, "structure": {"cell": {"a": 10.159, "b": 4.927, "c": 9.074, "beta": 104.97}, "sites": [["Y", "4i", 0.0676, 0, 0.3486], ["Y", "4i", 0.3641, 0, 0.1042], ["Ag", "2a", 0, 0, 0], ["Ag", "4i", 0.3657, 0, 0.4339], ["In", "4i", 0.2644, 0, 0.7318]], "relaxed_in": "r²SCAN", "before_relaxation": {"source": "a calculated one from the Alexandria database", "space_group": "C2/m", "cell": {"a": 10.156, "b": 4.94, "c": 9.174, "beta": 104.81}, "sites": [["Y", "4i", 0.0621, 0, 0.3464], ["Y", "4i", 0.3617, 0, 0.1045], ["Ag", "2a", 0, 0, 0], ["Ag", "4i", 0.3637, 0, 0.434], ["In", "4i", 0.2688, 0, 0.7347]]}}, "notes_on_the_results": {"notes": ["No lower state came from starting with parallel or opposed spins."]}, "run_times": {"relaxation_and_ground_state": ["The learned potential PET-MAD, first guess at the structure, which DFT may not use (9 atoms): 13 s on 4 vCPUs (Intel Xeon).", "r²SCAN single point, 3 runs (9 atoms): from 13 s (160 k-points, light settings) to 22 s (50 k-points, spin-polarised) on 4 vCPUs (AMD EPYC), summing to 49 s.", "r²SCAN single point, 9 runs: from 8 s (9 atoms, 160 k-points, spin-polarised, light settings) to 28 s (18 atoms, 90 k-points, spin-polarised, light settings) on 16 vCPUs (AMD EPYC), summing to 2.5 min.", "r²SCAN relaxation (9 atoms, 192 k-points, 5 steps): 16 s on 16 vCPUs (AMD EPYC).", "r²SCAN single point with band energies (9 atoms, 200 k-points, bands at 298 k-points): 18 s on 16 vCPUs (AMD EPYC).", "Together these used 53 vCPU-minutes."]}}